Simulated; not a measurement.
{"formula": "CuNbS2", "space_group": "P6_3/mmc", "property": "refractive index and optical absorption", "method": {"name": "r²SCAN by independent particles, moved to HSE06's gap, without excitons, local fields, phonons or spin–orbit coupling", "program": "dft", "known_error": "In our tests on 54 crystals with direct gaps over 1.2 eV, it missed the refractive index measured below the gap by 3% on average, while Abbe numbers were about a quarter too high, and absorption near the edge was often only half the measured."}, "notes": ["The onsets share the error of HSE06's gap. In our tests on nine compounds of Cu with an early transition metal, HSE06 was usually too wide, by 0.3 eV on average, and in two such oxides of Ag it was within 0.25.", "Coordinates of k are in the reciprocal axes of the conventional cell.", "The remaining notes are on the crystal's structure and ground state.", "r²SCAN puts Cu's and Ag's filled d levels too high, so such a compound's gap is typically 0.6 to 1.1 eV too narrow, and can close."], "caution": "Some of these results are doubtful; see the notes after them.", "structure": {"cell": {"a": 3.353, "c": 14.755}, "sites": [["Cu", "2a", 0, 0, 0], ["Nb", "2c", "1/3", "2/3", 0.25], ["S", "4e", 0, 0, 0.1451]], "relaxed_in": "r²SCAN", "starting_structure": "a calculated one from the Alexandria database"}, "values": {"refractive_index_at_long_wavelengths": 3.59, "electronic_permittivity": 12.9, "refractive_index_at_589_nm": 4.18, "refractive_index_at_589_nm_by_polarisation": {"across c": 4.3, "along c": 3.98}, "birefringence_at_long_wavelengths": 0.475, "birefringence_at_589_nm": 0.321, "abbe_number": null, "onset_of_direct_absorption_at_1_per_μm_eV": 1.37, "onset_above_band_gap_eV": 0.88, "onset_of_direct_absorption_at_10_per_μm_eV": 1.53, "direct_absorption_at_589_nm_per_μm": 25, "efficiency_of_an_ideal_solar_cell_0.5_μm_thick_by_direct_absorption_percent": 6.9}, "ground_state": {"method": "r²SCAN", "program": "dft", "energy_above_hull_meV_per_atom": 86, "magnetic_order": "none"}, "notes_on_the_results": {"notes": ["Every transition is moved up by 0.44 eV, which makes the least direct gap 1.37 eV, as in HSE06. The band gap in HSE06 is 0.50 eV, and without phonons nothing is absorbed between the two.", "The transition across r²SCAN's least direct gap, at a point near k = (0.17, 0.17, 0), is weak: its Kane energy 2|p|²/m is 0.72 eV, as a mean over polarisations (1.1 across c and 0.00 along c). The first transition at that point whose mean Kane energy is 1 eV or more lies 1.92 eV higher.", "Some polarisation reaches 1 per μm at 1.37 eV, and at 1.67 eV all of them do, a spread of 0.29 eV. By axis, it is first reached at 1.37 eV across c and 1.67 eV along c.", "Up to 8 eV, the mean ε₂, smoothed by 0.1 eV, has peaks of 14 at 2.3 eV, 14 at 3.8 eV, 11 at 4.9 eV and 11 at 5.7 eV.", "Light of 589 nm lies above the direct gap, so the index there is the real part of a complex one, which we haven't tested and which can change fast with the wavelength. The mean index doesn't rise from 656 nm to 486, where it is 4.09 and 3.15, so it has no Abbe number.", "Sunlight (AM1.5G) offers 66.7 mA/cm² above the band gap of 0.50 eV, of which a film 500 nm thick on a mirror, with no reflection at its front, absorbs 33.7 by direct transitions. With only the radiative loss of a perfect absorber with that gap, a film's efficiency would be 6.9%. With so indirect a gap a real film also absorbs with a phonon's help, as silicon does, and could be far more efficient.", "Spin–orbit coupling, which is left out, narrows the band gap by 0.06 eV, and may move the onsets by as much."]}, "run_times": {"this_property": ["HSE06 single point with band energies (8 atoms, 128 k-points, bands at 5 k-points): 10 s on 16 vCPUs (AMD EPYC).", "HSE06 single point (8 atoms, 128 k-points): 13 s on 16 vCPUs (AMD EPYC).", "r²SCAN single point with independent-particle optics (8 atoms, 363 k-points, 84 bands, k·p interpolation between the k-points): 35 s on 4 vCPUs (AMD EPYC).", "r²SCAN single point with independent-particle optics (8 atoms, 363 k-points, 1 k-point for the optics, 22 empty bands): 11 s on 4 vCPUs (AMD EPYC).", "Together these used 9.2 vCPU-minutes."]}}